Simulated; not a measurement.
{"step": "Mo(OH)* + H* → Mo* + H2O*", "face": "Mo₅Si₃(110)", "about": "Part of a network of reactions for the thermal atomic layer deposition of Mo5Si3 on itself. The slab was cut from the crystal at rev-vdW-DF2's lattice (a = 9.661, c = 4.905 Å), and is 6.8 Å thick, with its lowest 39% of atoms held and Si outermost. In rev-vdW-DF2 it had the lowest surface energy of 18 endings of 3 low-index faces that aren't polar, each in its smallest cell, at chemical potentials midway between those of the film's equilibria with its two neighbouring solids. In rev-vdW-DF2's tests of this slab with Cl, CO and an adatom, a finer k-mesh than the energies' moved an energy of adsorption by up to 0.01 eV (0.7%), a wider cell (where the site was the same) by 0.010 eV (0.5%), and more held layers by 0.11 eV (5.8%), where the percentages are of those energies' mean size.", "method": "Plane-wave PAW DFT in our DFT code. rev-vdW-DF2 made the structures and vibrations, from starts that learned potentials proposed, and r²SCAN+rVV10, optB88-vdW and RPBE are single points on those structures. optB88-vdW is close kin to rev-vdW-DF2, so their agreement shows little, and RPBE has no dispersion, so it binds large fragments too weakly. A star marks what is adsorbed. Each fragment is alone in its cell on a clean face, where a film that grows is crowded and rough. Energies are electronic, with no zero-point energy unless they say so. The slab is Mo30Si24, with its lowest 21 atoms held, in a cell of 1.01 nm² by 25 Å, with a dipole correction. Its k-mesh is 2×2 shifted for structures and 3×3 for energies, which are extrapolated from a Gaussian smearing of 0.2 eV. Each energy had a search for lower electronic states. rev-vdW-DF2's also tested for a magnet, and the other methods have spin only where it found one. Wavenumbers are with the slab held still, so by the reduced mass the stretch of a bond to one of its atoms is too low, by up to about half where that atom is much the lighter. Reactants and products are each at their lowest found, and apart, from runs that aren't among those timed here. Atoms count as bonded within 1.22 times the sum of their covalent radii plus 0.1 Å, and hollows of different stacking aren't told apart.", "search": "The learned potential PET-MAD began 36 scans and 80 guesses with the bonds half made, and refined the lowest. DFT tried 1 of the lowest paths, and a lower one may exist. Moves between sites and conformers are taken to be faster than the step. One calculator jumped between all these structures, which is the likely cause of any warning on its trajectory's energy.", "known_errors": ["Against 15 barriers of small molecules on Ru, Rh, Ir and NiAl, derived from measurements (three are those of functionals that match molecular beams, one of them RPBE), the mean absolute error was 0.41 eV (46% of the mean size) in rev-vdW-DF2, 0.50 (55%) in r²SCAN+rVV10, 0.35 (39%) in optB88-vdW and 0.16 (18%) in RPBE. On average rev-vdW-DF2 put the 7 from the gas 0.56 eV (77%) too low, the 5 splittings on the surface 0.29 eV (31%) too low and the 3 recombinations 0.28 eV (22%) too high. In rev-vdW-DF2, 29 differences between them of over 0.2 eV (0.87 on average) were 58% off, and 86% had the right sign. So rev-vdW-DF2 missed our pass mark (0.2 eV and 25%, with differences under 50% off and 85% right in sign). RPBE met it. Trends between faces are barely tested. No measured case had a halogen, a precursor or a large ligand, or was on Mo or a silicide.", "In all 26 whole reactions that were checked against tabulated enthalpies (of metal halides, carbonyls and RuO₄), all four methods put the way from the gaseous precursor to the film too far uphill, by a mean 1.6 to 1.9 eV a molecule (47% to 57% of the mean size). Their spread doesn't show this error, and how it's shared among the steps is unknown.", "A random 162 steps were searched again on PET-MAD alone, about three times as hard and from another seed. In rev-vdW-DF2 its top was over 0.1 eV lower (about 14% of a typical barrier) in 24, and that much higher in 11. Only 10 of the lower ones were converged saddles that lead to the products, and those were at most 0.5 eV lower.", "As a test of the program alone, VASP made r²SCAN+rVV10 single points on the same structures for 1099 steps of smaller fragments without spin. Its barriers differed from our DFT code's by a mean 0.004 eV (0.6% of their mean size), and by at most 0.03."], "outcome": "On the lowest proposed path DFT couldn't converge this step's saddle, so the barrier is only an estimate, which may be too high or too low. The top is no stationary point: DFT relaxed it with its reacting coordinates held where PET-MAD's path was highest, and with springs on any other bond within the adsorbate that was about to part. ", "reaction_energy_eV": {"rev-vdW-DF2": 1.76, "r²SCAN+rVV10": 1.82, "optB88-vdW": 1.79, "RPBE": 1.81, "range": "0.06 eV, 3% of their mean size (0.06 eV without RPBE)", "signs": "agree"}, "in_rev-vdW-DF2": {"apart": {"Mo(OH)*": "Mo to 3 Mo and 3 Si", "H*": "H to 2 Mo", "Mo*": "Mo to 3 Mo and 3 Si", "H2O*": "O to 1 Mo"}, "at_the_top": {"bonds_to_the_slab_Å": {"Mo1–Si(s)": [2.36, 2.4, 2.41], "Mo1–Mo(s)": [2.85, 2.98, 2.98]}, "own_bonds_Å": {"O2–H3": 0.97, "O2–H4": 0.96}, "bader_charge_e": 0.05, "bader_charges_e": {"Mo1": 0.08, "O2": -1.12, "H3": 0.54, "H4": 0.55}, "work_function_eV": {"clean": 4.92, "with_it": 4.94}, "d_band_centre_of_the_bonded_atoms_when_clean_eV": -0.35, "largest_move_of_a_slab_atom_Å": 0.14, "wavenumbers_cm-1": "433i 322i 66i 44 74 115 182 206 248 1560 3661 3888", "structure_Å": "Mo1 0.00 0.00 0.69; O2 -2.19 -2.08 3.08; H3 -1.95 -2.94 2.70; H4 -2.99 -1.83 2.61; Mo(s) 0.59 0.63 -2.02; Si(s) -1.12 -1.21 -1.00; Mo(s) 1.64 -1.84 -0.99; Mo(s) -1.96 1.50 -0.98; Si(s) 2.25 0.59 0.08; Si(s) 0.43 2.29 0.08"}}, "notes": ["In RPBE the top lies below the reactants or the products, so the barrier is only the rise to the higher of those."], "run_times": ["a search for a fragment's poses with the learned potential PET-MAD (57 atoms): 179 s on 16 vCPUs (AMD EPYC).", "a search for a step's saddles with the learned potential PET-MAD (58 atoms): 2,070 s on 16 vCPUs (AMD EPYC).", "rev-vdW-DF2 search for a saddle and its ends in our DFT code, with the learned potential PET-MAD choosing the steps (58 atoms): 281 s on 16 vCPUs (AMD EPYC).", "rev-vdW-DF2 relaxation of a slab in our DFT code (54 atoms): 20 s on 16 vCPUs (AMD EPYC).", "rev-vdW-DF2 single point on a slab in our DFT code, with a search for lower electronic states, 3 runs (54 to 58 atoms): 17 to 164 s each on 16 vCPUs (AMD EPYC, Intel Xeon).", "r²SCAN+rVV10 single point on a slab in our DFT code, with a search for lower electronic states, 2 runs (54 to 58 atoms): 51 to 189 s each on 16 vCPUs (AMD EPYC, Intel Xeon).", "optB88-vdW single point on a slab in our DFT code, with a search for lower electronic states, 2 runs (54 to 58 atoms): 41 to 235 s each on 16 vCPUs (Intel Xeon).", "RPBE single point on a slab in our DFT code, with a search for lower electronic states, 2 runs (54 to 58 atoms): 41 to 56 s each on 16 vCPUs (Intel Xeon).", "rev-vdW-DF2 force constants of an adsorbate by finite differences in our DFT code (58 atoms): 287 s on 16 vCPUs (AMD EPYC)."]}